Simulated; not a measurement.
{"formula": "In5GaBi", "space_group": "P4/mmm", "property": "plasma frequency and Fermi velocity", "method": {"name": "r²SCAN", "program": "The DFT code and BoltzTraP2 26.3.1", "known_error": "In our tests on 28 metals, its plasma frequencies missed the measured ones by 13% in the median and were mostly too high, most of all in the magnets Fe and FeSn, at 1.7 and 2.6 times the measured."}, "notes": ["BoltzTraP2 interpolated the bands from 1695 irreducible k-points. The sums over the Fermi surface are at 300 K, without spin–orbit coupling. The plasma frequency is Drude's, unscreened. All electrons are taken to have one mean free path λ, which isn't calculated. Correlations that make electrons heavier are left out."], "structure": {"cell": {"a": 4.557, "c": 9.088}, "sites": [["In", "1a", 0, 0, 0], ["In", "4i", 0, 0.5, 0.2957], ["Ga", "1d", 0.5, 0.5, 0.5], ["Bi", "1c", 0.5, 0.5, 0]], "relaxed_in": "r²SCAN", "starting_structure": "a calculated one from the Alexandria database"}, "values": {"plasma_frequency_eV": 7.35, "rms_fermi_velocity_1e5_m_per_s": 10.9, "resistivity_times_mean_free_path_1e-16_ohm_m2": 10.4, "lowest_plasma_frequency_eV": 6.46, "highest_plasma_frequency_eV": 7.76, "resistivity_times_mean_free_path_along_best_axis_1e-16_ohm_m2": 9.65, "resistivity_times_mean_free_path_along_worst_axis_1e-16_ohm_m2": 12.4}, "ground_state": {"method": "r²SCAN", "program": "dft", "energy_above_hull_meV_per_atom": 100, "magnetic_order": "none"}, "notes_on_the_results": {"notes": ["The plasma frequency is 7.76 eV in the ab plane and 6.46 along c, with a root mean square of 7.35. On their own k-mesh, these sums have 0.47 states per eV and atom at the Fermi level.", "The resistivity times λ is 9.65 × 10⁻¹⁶ Ω m² in the ab plane and 12.4 along c, with a harmonic mean of 10.4."]}, "run_times": {"this_property": ["r²SCAN single point with band energies, 2 runs (7 atoms, 216 k-points): 11 s (bands at 50 k-points) and 20 s (bands at 108 k-points) on 4 vCPUs (AMD EPYC).", "r²SCAN single point with band energies, 7 runs (7 atoms, 216 k-points): from 8 s (bands at 256 k-points) to 31 s (bands at 1,695 k-points) on 16 vCPUs (AMD EPYC), summing to 1.7 min.", "BoltzTraP2, band interpolation and Boltzmann transport, 5 runs (7 atoms, 6 bands): from 14 s (256 irreducible k-points) to 37 s (1,695 irreducible k-points) on 4 vCPUs (Intel Xeon), summing to 1.9 min.", "Together these used 36 vCPU-minutes."]}}